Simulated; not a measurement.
{"formula": "CrUO4", "space_group": "Pbcn", "property": "infrared spectrum", "method": {"name": "r²SCAN+U (U = 1 eV on Cr and 1 eV on uranium), from the harmonic vibrations at Γ and the Born charges, with those charges from Berry phases, and with the electronic permittivity in HSE06", "program": "dft", "known_error": "In our tests of r²SCAN on 200 measured infrared and Raman lines of 41 crystals, half of the frequencies were within 1.6% and nine in ten within 7%, soft ones worst, but no intensity was compared with a measurement; none of those tests was on a magnet."}, "notes": ["In our tests HSE06's electronic permittivity was 5% below the measured one in MnO, and 7 to 25% below PBEsol+U's in four oxides.", "By symmetry, the optical modes are 8Ag + 10B1g + 8B2g + 10B3g, seen in Raman spectra alone; 9B1u + 7B2u + 9B3u, seen in infrared spectra alone; and 8Au, seen in neither.", "Only a few kinds of bond are examined in naming a mode's motion, so it may also stretch others.", "The lines are at their harmonic, transverse frequencies. Stability away from Γ wasn't calculated. Intensities are areas, averaged over directions and for a mole of the formula as it's written. A relative one has the largest as 100, and is null where symmetry forbids the line. Brackets give the direction of the field that is absorbed. Only the main shares of the kinetic energy are given.", "The values leave out spin–orbit coupling.", "The remaining notes are on the crystal's structure and ground state.", "The ground state's moments on uranium are the spins alone, without the orbital moments that spin–orbit coupling brings. The real moments on uranium, and their order, may be quite different, or they may vanish.", "In our tests on oxides, the gap in r²SCAN with a U missed measured ones by 0.5 eV on average, and was about as often too wide as too narrow.", "With spin–orbit coupling a gap in r²SCAN+U is usually too narrow, so it needn't be nearer the real one than the gap without.", "r²SCAN+U can choose the wrong magnetic order, or give one to a crystal that really has none."], "caution": "Some of these results are doubtful; see the notes after them.", "values": {"infrared_active_lines": 25, "strongest_line_cm-1": 455, "its_intensity_km_per_mol": 2001, "total_intensity_km_per_mol": 7006, "highest_polar_longitudinal_frequency_cm-1": 732, "lines": [{"frequency_cm-1": 71, "symmetry": "B1g", "relative_intensity": null, "raman_active": true, "kinetic_energy": "U 91%"}, {"frequency_cm-1": 88, "symmetry": "B1u (∥ c)", "relative_intensity": 0, "raman_active": false, "kinetic_energy": "U 37%, O 35%, Cr 28%"}, {"frequency_cm-1": 89, "symmetry": "B3g", "relative_intensity": null, "raman_active": true, "kinetic_energy": "U 85%"}, {"frequency_cm-1": 92, "symmetry": "B3u (∥ a)", "relative_intensity": 0, "raman_active": false, "kinetic_energy": "U 37%, O 32%, Cr 31%"}, {"frequency_cm-1": 125, "symmetry": "Ag", "relative_intensity": null, "raman_active": true, "kinetic_energy": "U 82%"}, {"frequency_cm-1": 129, "symmetry": "B2g", "relative_intensity": null, "raman_active": true, "kinetic_energy": "U 88%"}, {"frequency_cm-1": 144, "symmetry": "B3g", "relative_intensity": null, "raman_active": true, "kinetic_energy": "U 94%"}, {"frequency_cm-1": 150, "symmetry": "B1g", "relative_intensity": null, "raman_active": true, "kinetic_energy": "U 84%, O 16%"}, {"frequency_cm-1": 152, "symmetry": "B3u (∥ a)", "relative_intensity": 3, "raman_active": false, "kinetic_energy": "U 48%, O 41%"}, {"frequency_cm-1": 153, "symmetry": "B1u (∥ c)", "relative_intensity": 0, "raman_active": false, "kinetic_energy": "U 52%, O 42%"}, {"frequency_cm-1": 155, "symmetry": "Au", "relative_intensity": null, "raman_active": false, "kinetic_energy": "U 91%"}, {"frequency_cm-1": 183, "symmetry": "B1u (∥ c)", "relative_intensity": 6, "raman_active": false, "kinetic_energy": "O 40%, Cr 34%, U 25%"}, {"frequency_cm-1": 185, "symmetry": "B1g", "relative_intensity": null, "raman_active": true, "kinetic_energy": "O 57%, Cr 36%"}, {"frequency_cm-1": 186, "symmetry": "B3g", "relative_intensity": null, "raman_active": true, "kinetic_energy": "O 55%, Cr 33%"}, {"frequency_cm-1": 194, "symmetry": "Au", "relative_intensity": null, "raman_active": false, "kinetic_energy": "O 72%, Cr 24%"}, {"frequency_cm-1": 202, "symmetry": "B3u (∥ a)", "relative_intensity": 0, "raman_active": false, "kinetic_energy": "Cr 34%, O 33%, U 33%"}, {"frequency_cm-1": 219, "symmetry": "Ag", "relative_intensity": null, "raman_active": true, "kinetic_energy": "O 91%"}, {"frequency_cm-1": 231, "symmetry": "B2u (∥ b)", "relative_intensity": 10, "raman_active": false, "kinetic_energy": "O 62%, U 21%, Cr 17%"}, {"frequency_cm-1": 258, "symmetry": "Au", "relative_intensity": null, "raman_active": false, "kinetic_energy": "O 64%, Cr 34%"}, {"frequency_cm-1": 265, "symmetry": "B1g", "relative_intensity": null, "raman_active": true, "kinetic_energy": "Cr 49%, O 45%"}, {"frequency_cm-1": 269, "symmetry": "B3g", "relative_intensity": null, "raman_active": true, "kinetic_energy": "O 70%, Cr 30%"}, {"frequency_cm-1": 277, "symmetry": "B3u (∥ a)", "relative_intensity": 7, "raman_active": false, "kinetic_energy": "O 90%"}, {"frequency_cm-1": 280, "symmetry": "B1u (∥ c)", "relative_intensity": 0, "raman_active": false, "kinetic_energy": "O 82%, Cr 17%"}, {"frequency_cm-1": 288, "symmetry": "B2g", "relative_intensity": null, "raman_active": true, "kinetic_energy": "O 71%, Cr 26%"}, {"frequency_cm-1": 293, "symmetry": "B1g", "relative_intensity": null, "raman_active": true, "kinetic_energy": "O 95%"}, {"frequency_cm-1": 298, "symmetry": "B1u (∥ c)", "relative_intensity": 6, "raman_active": false, "kinetic_energy": "O 68%, Cr 21%"}, {"frequency_cm-1": 314, "symmetry": "B3g", "relative_intensity": null, "raman_active": true, "kinetic_energy": "O 78%, Cr 21%"}, {"frequency_cm-1": 318, "symmetry": "B2u (∥ b)", "relative_intensity": 2, "raman_active": false, "kinetic_energy": "O 65%, Cr 26%"}, {"frequency_cm-1": 329, "symmetry": "Ag", "relative_intensity": null, "raman_active": true, "kinetic_energy": "Cr 52%, O 41%"}, {"frequency_cm-1": 333, "symmetry": "Au", "relative_intensity": null, "raman_active": false, "kinetic_energy": "O 85%, Cr 15%"}, {"frequency_cm-1": 336, "symmetry": "B2g", "relative_intensity": null, "raman_active": true, "kinetic_energy": "Cr 59%, O 40%"}, {"frequency_cm-1": 341, "symmetry": "B3u (∥ a)", "relative_intensity": 6, "raman_active": false, "kinetic_energy": "O 50%, Cr 41%"}, {"frequency_cm-1": 346, "symmetry": "Ag", "relative_intensity": null, "raman_active": true, "kinetic_energy": "O 88%"}, {"frequency_cm-1": 355, "symmetry": "B2u (∥ b)", "relative_intensity": 4, "raman_active": false, "kinetic_energy": "O 88%"}, {"frequency_cm-1": 357, "symmetry": "B1g", "relative_intensity": null, "raman_active": true, "kinetic_energy": "O 51%, Cr 44%"}, {"frequency_cm-1": 359, "symmetry": "B3g", "relative_intensity": null, "raman_active": true, "kinetic_energy": "O 59%, Cr 40%"}, {"frequency_cm-1": 371, "symmetry": "B2g", "relative_intensity": null, "raman_active": true, "kinetic_energy": "O 98%"}, {"frequency_cm-1": 381, "symmetry": "B3u (∥ a)", "relative_intensity": 2, "raman_active": false, "kinetic_energy": "O 96%"}, {"frequency_cm-1": 401, "symmetry": "B3g", "relative_intensity": null, "raman_active": true, "kinetic_energy": "O 59%, Cr 37%"}, {"frequency_cm-1": 408, "symmetry": "B1u (∥ c)", "relative_intensity": 9, "raman_active": false, "kinetic_energy": "O 82%"}, {"frequency_cm-1": 411, "symmetry": "B1g", "relative_intensity": null, "raman_active": true, "kinetic_energy": "O 69%, Cr 30%"}, {"frequency_cm-1": 411, "symmetry": "Au", "relative_intensity": null, "raman_active": false, "kinetic_energy": "O 96%"}, {"frequency_cm-1": 423, "symmetry": "Ag", "relative_intensity": null, "raman_active": true, "kinetic_energy": "O 83%, Cr 17%"}, {"frequency_cm-1": 433, "symmetry": "B2u (∥ b)", "relative_intensity": 81, "raman_active": false, "kinetic_energy": "O 73%, Cr 25%", "motion": "stretches Cr–O"}, {"frequency_cm-1": 446, "symmetry": "B1u (∥ c)", "relative_intensity": 1, "raman_active": false, "kinetic_energy": "O 65%, Cr 35%", "motion": "stretches Cr–O"}, {"frequency_cm-1": 446, "symmetry": "B1g", "relative_intensity": null, "raman_active": true, "kinetic_energy": "O 70%, Cr 30%", "motion": "stretches Cr–O"}, {"frequency_cm-1": 455, "symmetry": "B3u (∥ a)", "relative_intensity": 100, "raman_active": false, "kinetic_energy": "O 71%, Cr 28%", "motion": "stretches Cr–O"}, {"frequency_cm-1": 457, "symmetry": "Ag", "relative_intensity": null, "raman_active": true, "kinetic_energy": "O 93%", "motion": "stretches Cr–O"}, {"frequency_cm-1": 457, "symmetry": "B2g", "relative_intensity": null, "raman_active": true, "kinetic_energy": "O 96%", "motion": "stretches Cr–O"}, {"frequency_cm-1": 460, "symmetry": "B3u (∥ a)", "relative_intensity": 8, "raman_active": false, "kinetic_energy": "O 70%, Cr 30%", "motion": "stretches Cr–O"}, {"frequency_cm-1": 463, "symmetry": "B3g", "relative_intensity": null, "raman_active": true, "kinetic_energy": "O 91%", "motion": "stretches Cr–O"}, {"frequency_cm-1": 463, "symmetry": "B1u (∥ c)", "relative_intensity": 78, "raman_active": false, "kinetic_energy": "O 86%", "motion": "stretches Cr–O"}, {"frequency_cm-1": 469, "symmetry": "B3g", "relative_intensity": null, "raman_active": true, "kinetic_energy": "O 79%, Cr 21%", "motion": "stretches Cr–O"}, {"frequency_cm-1": 470, "symmetry": "B1u (∥ c)", "relative_intensity": 5, "raman_active": false, "kinetic_energy": "O 83%, Cr 17%", "motion": "stretches Cr–O"}, {"frequency_cm-1": 472, "symmetry": "B1g", "relative_intensity": null, "raman_active": true, "kinetic_energy": "O 93%", "motion": "stretches Cr–O"}, {"frequency_cm-1": 476, "symmetry": "Ag", "relative_intensity": null, "raman_active": true, "kinetic_energy": "O 95%", "motion": "stretches Cr–O"}, {"frequency_cm-1": 479, "symmetry": "B3u (∥ a)", "relative_intensity": 0, "raman_active": false, "kinetic_energy": "O 98%", "motion": "stretches Cr–O"}, {"frequency_cm-1": 487, "symmetry": "B2g", "relative_intensity": null, "raman_active": true, "kinetic_energy": "O 93%", "motion": "stretches Cr–O"}, {"frequency_cm-1": 499, "symmetry": "Au", "relative_intensity": null, "raman_active": false, "kinetic_energy": "O 91%", "motion": "stretches Cr–O"}, {"frequency_cm-1": 522, "symmetry": "B2u (∥ b)", "relative_intensity": 17, "raman_active": false, "kinetic_energy": "O 99%", "motion": "stretches Cr–O"}, {"frequency_cm-1": 532, "symmetry": "B1g", "relative_intensity": null, "raman_active": true, "kinetic_energy": "O 98%", "motion": "stretches Cr–O"}, {"frequency_cm-1": 539, "symmetry": "B3g", "relative_intensity": null, "raman_active": true, "kinetic_energy": "O 97%", "motion": "stretches Cr–O"}, {"frequency_cm-1": 578, "symmetry": "Au", "relative_intensity": null, "raman_active": false, "kinetic_energy": "O 96%", "motion": "stretches Cr–O"}, {"frequency_cm-1": 579, "symmetry": "B2u (∥ b)", "relative_intensity": 1, "raman_active": false, "kinetic_energy": "O 96%", "motion": "stretches Cr–O"}, {"frequency_cm-1": 662, "symmetry": "B2g", "relative_intensity": null, "raman_active": true, "kinetic_energy": "O 91%"}, {"frequency_cm-1": 688, "symmetry": "Au", "relative_intensity": null, "raman_active": false, "kinetic_energy": "O 87%", "motion": "stretches Cr–O"}, {"frequency_cm-1": 689, "symmetry": "Ag", "relative_intensity": null, "raman_active": true, "kinetic_energy": "O 99%", "motion": "stretches Cr–O"}, {"frequency_cm-1": 710, "symmetry": "B2u (∥ b)", "relative_intensity": 0, "raman_active": false, "kinetic_energy": "O 99%"}, {"frequency_cm-1": 725, "symmetry": "B2g", "relative_intensity": null, "raman_active": true, "kinetic_energy": "O 100%"}]}, "structure": {"cell": {"a": 4.874, "b": 11.837, "c": 5.095}, "sites": [["Cr", "4c", 0, 0.0633, 0.25], ["U", "4c", 0, 0.3328, 0.25], ["O", "8d", 0.2207, 0.1886, 0.0955], ["O", "8d", 0.2747, 0.4483, 0.0705]], "relaxed_in": "r²SCAN+U (U = 1 eV on Cr and 1 eV on uranium)", "starting_structure": "a measured one from the Crystallography Open Database"}, "ground_state": {"method": "r²SCAN+U", "program": "dft", "energy_above_hull_meV_per_atom": 0, "magnetic_order": "ferromagnetic"}, "notes_on_the_results": {"notes": ["The second strongest line, at 433 cm⁻¹, is 81% as strong as the strongest, so a small error could make them change places.", "The Born charges, as means over directions and each element's atoms, are 3.26 for Cr, 6.62 for U and −2.47 for O. A line's dipole needn't follow from the mean Born charges, since their principal values run from −4.39 to −0.92 for O."]}, "run_times": {"this_property": ["r²SCAN+U finite-difference Γ-point phonons with their ground state (24 atoms, 60 k-points, spin-polarised): 18 min on 16 vCPUs (Intel Xeon).", "r²SCAN+U single point with Berry-phase polarisation, 19 runs (24 atoms, 108 k-points, spin-polarised): 2.5 to 6.3 min each on 16 vCPUs, summing to 97 min.", "HSE06 single point (24 atoms, 18 k-points, spin-polarised): 4.4 min on 16 vCPUs (Intel Xeon).", "HSE06 DFPT permittivity and Born charges with their ground state (24 atoms, 18 k-points, spin-polarised): 21 min on 32 vCPUs (Intel Xeon).", "Together these used 43 vCPU-hours."]}}